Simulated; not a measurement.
{"formula": "Pb3MnBr6Cl2", "space_group": "C2/m", "property": "band gap", "method": {"name": "HSE06, without phonons or spin–orbit coupling, but for the values that name the coupling", "program": "dft", "known_error": "In our tests on 44 magnetic insulators of 3d metals, HSE06 missed the measured gap, mostly an edge of absorption, by 0.7 eV on average, and was usually too wide."}, "notes": ["Whether the gap is direct is judged in the zone of the magnetic cell, which is twice as large as the crystal's primitive cell and folds its bands.", "Excitations within a partly filled d shell can absorb light far below this gap.", "That is with the moments along c, and is only an estimate, since a magnet's band edges may be other states in the two methods.", "The remaining notes are on the crystal's structure and ground state.", "r²SCAN+U+rVV10 can choose the wrong magnetic order, or give one to a crystal that really has none."], "values": {"band_gap_eV": 3.67, "gap_type": "indirect", "least_direct_gap_eV": 3.81, "band_gap_with_spin_orbit_eV": 3.0, "sizes_of_the_largest_moments_within_atomic_spheres_μB": {"Mn": 4.57}}, "structure": {"cell": {"a": 14.633, "b": 8.382, "c": 6.364, "beta": 92.36}, "sites": [["Pb", "2a", 0, 0, 0], ["Pb", "4f", 0.25, 0.25, 0.5], ["Mn", "2d", 0, 0.5, 0.5], ["Br", "4i", 0.3556, 0, 0.7498], ["Br", "8j", 0.0793, 0.2686, 0.7456], ["Cl", "4i", 0.173, 0, 0.2338]], "relaxed_in": "r²SCAN+U+rVV10 (U = 1.7 eV on Mn)", "starting_structure": "a calculated one from the Alexandria database"}, "ground_state": {"method": "r²SCAN+U+rVV10", "program": "dft", "energy_above_hull_meV_per_atom": 69, "band_gap_eV": 3.23, "band_gap_with_spin_orbit_eV": 2.56, "magnetic_order": "antiferromagnetic"}, "notes_on_the_results": {"notes": ["The gap with spin–orbit coupling is HSE06's, less the 0.67 eV that the coupling takes from the gap in r²SCAN+U+rVV10 on this structure."]}, "run_times": {"this_property": ["HSE06 single point with band energies (24 atoms, 12 k-points, bands at 4 k-points, spin-polarised): 60 s on 32 vCPUs (Intel Xeon).", "PBEsol+U single point (24 atoms, 4 k-points, spin-polarised): 16 s on 4 vCPUs (Intel Xeon).", "HSE06 single point (24 atoms, 12 k-points, spin-polarised): 27 s on 32 vCPUs (Intel Xeon).", "Together these used 47 vCPU-minutes."]}}